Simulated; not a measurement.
{"property": "adsorption energy", "adsorbate": "MoCl5", "adsorbate_name": "molybdenum pentachloride", "adsorbate_formula": "Cl5Mo", "surface": "bare cubic TaN(100), distorted", "series": ["Adsorption of compounds of Mo on bare cubic TaN(100), distorted, changing the ligands", "Adsorption of the compounds MCl5 on bare cubic TaN(100), distorted, changing the central atom M", "Adsorption of MoCl5 on the bare (100) faces of cubic nitrides and carbides, changing the compound"], "definition": "The energy of the slab with one adsorbate, less those of the relaxed clean slab and the free adsorbate, so that a negative one means binding. It has no zero-point, thermal or spin–orbit term.", "method": "Plane-wave PAW DFT, with a dipole correction and Gaussian smearing of 0.2 eV, extrapolated to none. r²SCAN+rVV10 relaxed the slabs at a cutoff of 570 eV with a Γ-centred 3×3 mesh. rev-vdW-DF2 and vdW-DF2 each relaxed the lowest structure and its references again, with no search of its own (so a looser form may be lower in it) and with the slab scaled to its own lattice, at 510 eV (570 for vdW-DF2). The free adsorbate is in a box, at Γ with 0.01 eV of smearing. The DFT code's cutoffs are the middle of a smooth edge, and its single points have its search for lower electronic states. Its runs with the adsorbate are spin-polarised, with a free moment.", "slab": "The slab was cut from the bulk crystal, with 3 atomic layers. The lowest is held at the bulk's places. The best arrangements from annealing with the learned potential PET-MAD-S were at most 0.01 eV lower in DFT. Its cell has 48 Ta and 48 N, and one adsorbate on one side, which is 0.65 per nm².", "search": "The learned potential PET-MAD with D3 and another learned potential proposed poses from 208 starts and 48 further moves. DFT took a few steps in 10 trials, and went on to relax 3. The search was for the whole molecule, and didn't look for its reactions, whose products may lie much lower. Starts were put in contact, so a barrier may lie between the gas and a structure here.", "known_errors": "Against 5 measured energies of small molecules on RuO₂, IrO₂ and TiN, r²SCAN+rVV10 failed our check. It missed them by 0.47 eV on average (41% of their mean), mostly binding too strongly. The other methods' errors in the energies were 31% in rev-vdW-DF2, 17% in vdW-DF2 and 36% in RPBE. None of those adsorbates had Cl or Mo. Against the RPA on its own structures, on Cu, Ru, Mo and TiN, r²SCAN+rVV10 bound molecules more strongly by 0.42 eV on average (44%, in 38 cases), and atoms and radicals by 0.45 eV (12%, in 17). rev-vdW-DF2 did so by 21% and 13%. In 70 random cases, two searches that were at least as thorough as this one differed by over 0.05 eV in five (by up to 1.2 eV, or about 50%), and in a sixth only one of them found a minimum with the molecule whole. So a lower structure is missed in a few per cent or more. In 25 cases, 1.3 to 2 times the area moved the energy by 0.02 eV on average (1%), and 0.19 at most. On ten metallic faces two more held layers moved CO's and O's energies by 0.06 eV on average (2%), and by 0.13 at most. ", "notes": ["Real cubic TaN has vacancies. This perfect, thin slab distorts, which lifts one top N in four and lowers the energy by about 0.17 eV for each top Ta. That pattern is this cell's, not a measured one, and an adsorbate can change it.", "Relaxed again without the adsorbate, the slab ended magnetic, and 0.05 eV below its first state in r²SCAN+rVV10, and the energies count from that lower one.", "The energies here count from a higher, metastable form."], "adsorption_energy_eV": {"r²SCAN+rVV10": -7.94, "rev-vdW-DF2": -7.15, "vdW-DF2": -6.16}, "agreement": "The 3 functionals agree on the sign. They span 1.78 eV, or 22% of r²SCAN+rVV10's value.", "log10_of_the_desorption_rate_per_s": {"about": "Only an estimate, which takes the binding energy for the barrier. Its prefactor of 1e16 per second is assumed, and could be off by two or three powers of ten. Each 0.1 eV of error in the energy is about another, and r²SCAN+rVV10 mostly binds too strongly, so the true rate is probably higher, and may lie outside the range. A reaction may come first.", "150 °C": {"r²SCAN+rVV10": -79, "range_over_the_functionals": [-79, -57]}, "300 °C": {"r²SCAN+rVV10": -54, "range_over_the_functionals": [-54, -38]}}, "in_r²SCAN+rVV10": {"geometry": {"about": "A bond here is a distance within 0.4 Å of the sum of two covalent radii, or 0.3 Å with H.", "binding": "Its Mo is bonded to 1 N and 2 Ta of the surface; 4 of its Cl are each bonded to 1 Ta of the surface.", "bonds_to_the_surface": {"adsorbate Mo (which had bonds to 5 Cl) to surface Ta (which had 5 N among its neighbours)": {"ang": [2.76, 2.76], "bond_index_ICOBI": [0.72, 0.72]}, "adsorbate Cl (which had bonds to 1 Mo) to surface Ta (which had 5 N among its neighbours)": {"ang": [2.41, 2.41, 2.46, 2.46], "bond_index_ICOBI": [0.63, 0.63, 0.55, 0.55]}, "adsorbate Mo (which had bonds to 5 Cl) to surface N (which had bonds to 5 Ta)": {"ang": [2.23], "bond_index_ICOBI": [0.36]}}, "height_of_its_lowest_Mo_over_the_outermost_N_ang": 2.19, "its_most_changed_bonds_free_and_adsorbed_ang": {"Mo–Cl": [[2.235, 2.516], [2.222, 2.435], [2.306, 2.517], [2.235, 2.386]]}, "largest_move_in_the_slab_but_for_H_ang": {"N": 0.61}, "shortest_distance_to_its_periodic_images_ang": 8.85}, "parts_of_the_energy_eV": {"straining_the_slab": 1.73, "straining_the_adsorbate": 2.72, "joining_the_two_in_those_shapes": -12.39}, "rVV10's_term_within_the_whole_eV": -0.83, "bader_charges_e": {"net_on_the_adsorbate's_atoms": -1.62, "at_its_closest_bonds_before_and_after": {"adsorbate Cl (which had bonds to 1 Mo)": [-0.46, -0.57], "surface Ta (which had 5 N among its neighbours)": [1.84, 1.99], "adsorbate Mo (which had bonds to 5 Cl)": [2.08, 1.34], "surface N (which had bonds to 5 Ta)": [-1.68, -1.79]}}, "dipole_of_the_free_adsorbate_debye": 0.6, "work_function_clean_and_covered_eV": [3.34, 4.84], "d_band_centre_of_the_clean_site_from_the_fermi_level_eV": {"Ta": 0.54}, "moments_muB": {"free_adsorbate": 1.0, "clean_slab": -0.01, "slab_with_the_adsorbate": 0.36, "of_which_on_the_adsorbate_by_hirshfeld": 0.81, "largest_on_an_atom_of_the_slab": {"Ta": 0.25}}, "other_relaxed_structures": [{"binding": "It is split into Cl4Mo (bonded to the surface's Ta) and Cl (bonded to the surface's Ta). Within the adsorbate 1 Mo–Cl bond opened.", "moment_muB": 1.32, "energy_from_the_same_zero_eV": -6.85}], "structure": {"about": "In Å, from the slab's nearest atom, with z along the outward normal.", "cell_ang": [[12.409, 0.0, 0.0], [0.0, 12.409, 0.0], [0.0, 0.0, 26.0]], "adsorbate": ["Mo -0.47 0.00 2.18", "Cl -0.35 0.00 4.56", "Cl 1.39 1.68 2.37", "Cl -2.18 -1.71 2.49", "Cl -2.17 1.71 2.49", "Cl 1.39 -1.69 2.37"], "nearest_atoms_of_the_slab": ["N 0.00 0.00 0.00", "Ta -1.68 1.44 0.15", "Ta -1.68 -1.44 0.15", "Ta 1.45 -1.68 -0.08", "Ta 1.45 1.68 -0.08", "N -3.28 3.13 -0.02", "N -3.28 -3.13 -0.02", "N -0.21 -3.12 0.14", "N -0.21 3.12 0.14", "N 2.98 3.18 0.08", "N 2.98 -3.18 0.08", "N -3.35 0.00 -0.03", "N 3.01 0.00 -0.01", "Ta -4.92 1.66 -0.11", "Ta -4.92 -1.66 -0.12"]}}, "as_the_other_functionals_relaxed_it": {"rev-vdW-DF2": {"lattice_longer_by_percent": 0.4, "bond_from_its_Mo_to_Ta_ang": 2.75}, "vdW-DF2": {"lattice_longer_by_percent": 2.9, "bond_from_its_Mo_to_Ta_ang": 2.77}}, "orbital_levels_from_the_vacuum_eV": {"about": "An empty level within 1.2 eV of the vacuum is left out.", "r²SCAN+rVV10": {"free_adsorbate": {"highest_filled": -6.44, "lowest_empty": -5.95}}}, "runs_below": "They are those on the slab with its adsorbate, and any that ran out of memory. The references' had like inputs, and are left out with their warnings. The first steps were stopped after six on purpose, which the DFT code can call a failure.", "run_times": ["run in the DFT code that needed more memory: 147 s on 8 vCPUs (AMD EPYC).", "relaxations with a learned potential, and not DFT (102 atoms): 41 s on one shared H100.", "search for poses with the learned potential PET-MAD-S 1.6.0 and D3 (102 atoms): 1,211 s on 16 vCPUs (AMD EPYC).", "run in the DFT code that needed more memory, 14 runs: 187 to 2,795 s each on 16 vCPUs (AMD EPYC, Intel Xeon).", "r²SCAN+rVV10 first steps from several poses in the DFT code, 3 runs (102 atoms): 2,623 to 5,163 s each on 32 vCPUs (AMD EPYC).", "r²SCAN+rVV10 relaxation, 3 runs (102 atoms): 1,103 to 3,460 s each on 32 vCPUs (AMD EPYC).", "run in the DFT code that needed more memory: 2,080 s on 32 vCPUs (AMD EPYC).", "r²SCAN+rVV10 single point, 2 runs (102 atoms): 2,803 to 2,934 s each on 32 vCPUs (AMD EPYC, Intel Xeon).", "rev-vdW-DF2 relaxation (102 atoms): 499 s on 32 vCPUs (AMD EPYC).", "rev-vdW-DF2 single point (102 atoms): 117 s on 16 vCPUs (AMD EPYC).", "vdW-DF2 relaxation (102 atoms): 2,245 s on 32 vCPUs (Intel Xeon).", "vdW-DF2 single point (102 atoms): 293 s on 16 vCPUs (Intel Xeon)."]}